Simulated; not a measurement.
{"material": "amorphous SiO₂/largely crystalline HfO₂ with an oxide layer of 50% Al and 50% Po", "family": "dipole layers between amorphous silica and largely crystalline hafnia", "design": {"dopant": "Al", "codopant": "Po", "share": 50}, "added_cations_1e14_per_cm2": {"Al": 3.63, "Po": 3.63}, "method": "Learned potentials made this structure. NEP89 quenched the two films, and PET-MAD relaxed them, and then, with every mass set to 25 u, melted the middle of the stack at 5000 K, held it at 3200 K for 4.5 ps, cooled it to 1400 K in 9 ps and then to 100 K, and relaxed it. r²SCAN at 500 eV (PAW, Γ point, dipole correction) then relaxed it for up to 12 steps, towards 0.12 eV/Å. Atoms tagged 0 stayed where the potentials put them, and those tagged 2 moved as one body. The undoped stacks' and crystalline oxides' values were calculated beforehand in the DFT code, with the same PAW files. A threshold shift is the vacuum step of a blank, which is the same stack with a layer of HfO₂, less this stack's.", "check_against_measurements": "This method missed its check: for six elements, differences between mean shifts were 0.32 V off, where 0.25 was allowed and predicting no change gives 0.44. That supports a large change's direction, and not its size. The other quantities are unchecked. Measured with Al alone, in other stacks: +40 mV for each 10¹⁴/cm² (Suarez-Segovia et al., IEEE Electron Device Letters), and +0.12 V for 0.56 nm of its oxide (Zheng et al., IEEE Transactions on Electron Devices, 2022). No measured shift was compared for Po.", "limits": "There is no silicon channel, gate metal or fixed charge, and the layer was put at the interface by hand. The potentials have no explicit long-range electrostatics. PET-MAD's energies favour large dipoles more than r²SCAN's do, so it probably exaggerates differences between layers. The slab's free faces can set its gap. The melt's height is fixed by an assumed volume for each oxide, which the added thickness mostly repeats.", "note": "This is one small glass. Its step scatters from glass to glass by 0.6 to 1.2 V, depending on the layer, so only the mean of many is a prediction. A state's shares are as the DFT code divides it among the atoms, and another division would give other shares.", "zero_of_the_shifts": "The blank only adds HfO₂ to HfO₂, which should shift nothing, yet its vacuum step lies 0.26 ± 0.05 V from that of the stack with no layer, for an unknown cause. So the zero of these shifts is unsure by about that much, and those from the blank were mostly more negative than the measured ones.", "threshold_shift_of_all_cells_V": {"mean": -0.625, "standard_error": 0.078, "cells": 123, "mean_from_the_stack_with_no_layer": -0.358}, "r2SCAN": {"vacuum_step_hafnia_less_silica_eV": -0.303, "slab_gap_eV": 2.639, "highest_filled_state_shares": {"O": 0.95, "Si": 0.0, "Hf": 0.05, "Po": 0.0, "Al": 0.0}, "lowest_empty_state_shares": {"O": 0.47, "Si": 0.02, "Hf": 0.02, "Po": 0.48, "Al": 0.01}, "threshold_shift_V": -1.399, "largest_force_left_eV_per_angstrom": 0.081, "dopants": {"Al": {"effective_coordination_number": 3.91, "oxygen_bond_angstrom": 1.772, "share_of_its_oxygens_on_Si": 0.36, "share_of_its_oxygens_on_Hf": 0.5}, "Po": {"effective_coordination_number": 3.4, "oxygen_bond_angstrom": 2.076, "share_of_its_oxygens_on_Si": 0.38, "share_of_its_oxygens_on_Hf": 0.62}}, "Si_O_Si_bridges": 41, "oxygens_on_one_Si": 14, "O_O_bonds": 0}, "structure_from_the_learned_potentials": {"cell_angstrom": [10.5, 10.5, 29.0], "elements": "O O O O O Si Si Si Si O Si Si O O O O O O O O Si Si O O Si Si O O O O Si O O Si Si O O Si O O Si Si Si Si O Si O O O O O O Si Si O O O Si O O O O O Si O O O O O Si O O Hf O Hf Hf Hf Hf O O O O O O O O O O O Hf O O O O O O O O O O O O O O Hf Hf Hf O O O O O Hf Hf Hf O O O O O Hf Hf Hf Hf Hf Hf O Hf O Hf Hf O O O O O Hf Hf O O Hf O O O Po Al O O O O O O O O O Po Al O Po O Al Po O Al O O", "tags": "0110100111100100111001010110001111000011111110111000011100000000001110012211112111212112212221211212122112122121212112121221222211221111212221121111111111111111111111", "positions_angstrom": [[1.5, 6.109, 8.554], [0.972, 2.03, 12.031], [1.252, 10.151, 11.226], [9.453, 1.032, 5.227], [8.685, 6.621, 12.286], [4.208, 8.184, 6.232], [9.647, 2.476, 6.022], [8.205, 6.251, 10.748], [10.069, 7.57, 12.387], [3.756, 9.566, 10.514], [7.132, 3.95, 9.424], [3.072, 6.487, 8.421], [7.533, 4.379, 7.923], [9.387, 6.595, 9.718], [8.498, 3.562, 5.608], [2.8, 2.696, 7.546], [2.026, 1.58, 9.679], [8.668, 10.005, 14.39], [3.247, 0.573, 12.626], [9.347, 2.106, 7.585], [7.524, 4.675, 6.337], [9.287, 9.568, 15.788], [7.769, 8.031, 7.666], [2.92, 3.446, 11.277], [6.704, 9.218, 7.696], [0.192, 7.073, 8.887], [6.06, 6.711, 16.242], [3.265, 4.152, 5.462], [8.193, 6.123, 5.952], [9.105, 8.671, 5.426], [1.58, 2.789, 10.629], [5.632, 4.527, 9.645], [9.514, 0.268, 9.678], [6.776, 1.847, 11.33], [9.963, 10.041, 5.738], [0.976, 9.902, 5.219], [5.645, 8.907, 6.511], [2.952, 1.328, 8.411], [5.866, 0.557, 11.001], [5.919, 2.992, 12.11], [5.317, 5.904, 10.436], [2.74, 9.79, 11.754], [10.485, 9.638, 10.391], [5.53, 4.277, 13.026], [0.649, 8.522, 9.406], [2.338, 2.895, 5.99], [8.048, 1.534, 12.271], [3.907, 6.541, 9.884], [8.052, 4.635, 10.601], [3.351, 7.867, 7.585], [0.69, 3.065, 5.857], [9.98, 10.101, 7.361], [4.397, 5.188, 6.1], [5.024, 10.285, 9.853], [5.919, 9.177, 9.109], [5.112, 5.544, 12.023], [5.934, 4.643, 5.897], [2.359, 10.478, 5.834], [3.961, 5.355, 7.668], [3.424, 9.337, 5.412], [2.252, 0.192, 7.466], [2.692, 1.472, 5.239], [4.458, 0.77, 8.674], [8.807, 7.499, 6.559], [10.143, 7.243, 7.422], [4.354, 6.725, 5.485], [9.582, 8.822, 11.47], [7.22, 2.389, 9.83], [6.701, 6.807, 10.403], [9.003, 0.622, 8.142], [7.481, 0.161, 7.712], [2.68, 8.38, 12.535], [3.824, 5.056, 23.352], [4.974, 3.306, 23.777], [7.862, 8.716, 19.69], [5.355, 3.585, 18.512], [10.497, 6.846, 17.585], [0.01, 10.086, 18.357], [10.224, 3.315, 23.781], [1.236, 10.231, 20.118], [2.395, 2.112, 15.102], [1.304, 3.29, 20.18], [2.532, 3.313, 23.728], [6.328, 1.459, 18.037], [5.295, 5.057, 21.963], [9.078, 0.088, 19.695], [4.619, 3.793, 16.617], [5.294, 8.558, 21.961], [10.221, 10.314, 23.776], [5.156, 10.102, 18.369], [7.779, 10.313, 23.726], [7.821, 8.562, 21.769], [5.295, 1.56, 21.958], [6.662, 8.695, 18.058], [2.53, 10.31, 23.724], [9.793, 5.373, 18.622], [1.815, 5.844, 17.475], [2.574, 1.565, 21.768], [1.444, 0.955, 17.941], [2.572, 8.564, 21.764], [0.667, 6.56, 11.682], [4.972, 10.309, 23.773], [4.969, 6.807, 23.776], [2.227, 3.393, 17.894], [2.775, 2.402, 13.142], [1.16, 10.315, 22.25], [2.429, 1.66, 19.596], [7.823, 5.061, 21.771], [10.22, 6.811, 23.777], [4.06, 0.308, 16.948], [7.778, 6.815, 23.727], [8.857, 5.314, 16.252], [6.413, 3.309, 22.251], [7.706, 1.585, 19.68], [1.163, 3.315, 22.253], [3.717, 10.462, 19.688], [4.324, 5.38, 18.914], [7.824, 1.564, 21.77], [6.547, 10.377, 20.093], [7.782, 3.312, 23.728], [2.368, 4.902, 19.429], [3.822, 8.558, 23.349], [9.072, 8.562, 23.354], [5.746, 6.782, 18.29], [6.409, 6.809, 22.252], [9.076, 5.061, 23.355], [2.528, 6.814, 23.72], [3.828, 1.559, 23.352], [1.693, 6.759, 20.067], [2.283, 0.371, 16.127], [6.411, 10.31, 22.251], [0.044, 8.564, 21.964], [3.931, 2.942, 19.708], [6.624, 3.182, 20.13], [1.296, 4.208, 13.353], [1.345, 8.534, 18.034], [9.076, 1.564, 23.356], [2.556, 8.601, 19.636], [0.046, 1.568, 21.965], [2.573, 5.059, 21.766], [1.158, 6.813, 22.248], [8.588, 10.476, 17.04], [9.839, 2.206, 14.113], [0.044, 5.063, 21.962], [2.714, 4.233, 16.145], [1.917, 8.129, 14.115], [6.846, 4.962, 18.133], [9.54, 8.173, 18.819], [0.353, 3.758, 10.367], [8.53, 2.68, 17.966], [4.1, 3.886, 13.705], [4.221, 8.166, 18.589], [0.285, 10.072, 16.174], [6.724, 4.758, 13.996], [7.311, 1.817, 15.204], [9.968, 3.427, 12.521], [8.378, 1.2, 14.001], [2.434, 6.442, 14.314], [7.61, 6.411, 15.053], [2.591, 9.278, 15.132], [7.689, 1.526, 16.812], [2.434, 5.747, 12.403], [6.702, 7.052, 20.046], [8.521, 4.484, 17.85], [0.166, 7.989, 13.801], [9.226, 7.955, 16.153]]}, "structure_after_r2SCAN": {"cell_angstrom": [10.5, 10.5, 29.0], "elements": "O O O O O Si Si Si Si O Si Si O O O O O O O O Si Si O O Si Si O O O O Si O O Si Si O O Si O O Si Si Si Si O Si O O O O O O Si Si O O O Si O O O O O Si O O O O O Si O O Hf O Hf Hf Hf Hf O O O O O O O O O O O Hf O O O O O O O O O O O O O O Hf Hf Hf O O O O O Hf Hf Hf O O O O O Hf Hf Hf Hf Hf Hf O Hf O Hf Hf O O O O O Hf Hf O O Hf O O O Po Al O O O O O O O O O Po Al O Po O Al Po O Al O O", "tags": "0110100111100100111001010110001111000011111110111000011100000000001110012211112111212112212221211212122112122121212112121221222211221111212221121111111111111111111111", "positions_angstrom": [[1.5, 6.109, 8.554], [0.808, 1.999, 12.1], [1.219, 10.158, 11.227], [9.453, 1.032, 5.227], [8.61, 6.608, 12.272], [4.208, 8.184, 6.232], [9.647, 2.476, 6.022], [8.153, 6.261, 10.732], [9.972, 7.567, 12.403], [3.732, 9.576, 10.59], [7.065, 3.978, 9.41], [3.072, 6.487, 8.421], [7.533, 4.379, 7.923], [9.357, 6.579, 9.713], [8.498, 3.562, 5.608], [2.8, 2.696, 7.546], [2.034, 1.593, 9.696], [8.2, 10.155, 14.364], [3.16, 0.646, 12.661], [9.347, 2.106, 7.585], [7.524, 4.675, 6.337], [8.7, 9.685, 15.798], [7.769, 8.031, 7.666], [2.687, 3.493, 11.352], [6.704, 9.218, 7.696], [0.177, 7.059, 8.892], [5.508, 6.847, 16.299], [3.265, 4.152, 5.462], [8.193, 6.123, 5.952], [9.105, 8.671, 5.426], [1.427, 2.734, 10.661], [5.578, 4.582, 9.625], [9.501, 0.274, 9.682], [6.628, 1.913, 11.329], [9.963, 10.041, 5.738], [0.976, 9.902, 5.219], [5.645, 8.907, 6.511], [2.952, 1.328, 8.411], [5.808, 0.564, 11.022], [5.726, 3.028, 12.102], [5.26, 5.937, 10.45], [2.693, 9.828, 11.821], [10.453, 9.631, 10.404], [5.336, 4.3, 13.046], [0.613, 8.51, 9.423], [2.338, 2.895, 5.99], [7.899, 1.69, 12.296], [3.866, 6.578, 9.885], [7.976, 4.648, 10.597], [3.351, 7.867, 7.585], [0.69, 3.065, 5.857], [9.98, 10.101, 7.361], [4.397, 5.188, 6.1], [4.986, 10.274, 9.87], [5.901, 9.185, 9.111], [4.998, 5.575, 12.02], [5.934, 4.643, 5.897], [2.359, 10.478, 5.834], [3.961, 5.355, 7.668], [3.424, 9.337, 5.412], [2.252, 0.192, 7.466], [2.692, 1.472, 5.239], [4.458, 0.77, 8.674], [8.807, 7.499, 6.559], [10.143, 7.243, 7.422], [4.354, 6.725, 5.485], [9.529, 8.828, 11.47], [7.084, 2.422, 9.826], [6.648, 6.831, 10.411], [9.003, 0.622, 8.142], [7.481, 0.161, 7.712], [2.596, 8.463, 12.676], [2.98, 5.138, 23.46], [4.13, 3.386, 23.884], [7.083, 8.821, 19.803], [4.569, 3.761, 18.643], [9.754, 6.909, 17.727], [-0.739, 10.166, 18.429], [9.38, 3.396, 23.888], [0.422, 10.309, 20.206], [1.902, 2.161, 15.088], [0.488, 3.359, 20.28], [1.688, 3.394, 23.835], [5.663, 1.485, 18.076], [4.451, 5.138, 22.07], [8.266, 0.167, 19.719], [3.827, 4.002, 16.739], [4.45, 8.639, 22.068], [9.377, 10.395, 23.883], [4.387, 10.218, 18.52], [6.935, 10.394, 23.834], [6.977, 8.643, 21.876], [4.452, 1.641, 22.065], [5.912, 8.827, 18.151], [1.686, 10.391, 23.831], [9.123, 5.425, 18.804], [1.09, 5.958, 17.504], [1.73, 1.646, 21.876], [0.674, 1.049, 18.023], [1.728, 8.645, 21.871], [0.625, 6.607, 11.716], [4.128, 10.39, 23.881], [4.125, 6.888, 23.883], [1.393, 3.497, 17.981], [2.585, 2.426, 13.242], [0.316, 10.396, 22.358], [1.637, 1.745, 19.703], [6.979, 5.142, 21.879], [9.376, 6.892, 23.884], [3.294, 0.579, 17.174], [6.934, 6.896, 23.834], [8.259, 5.506, 16.467], [5.569, 3.39, 22.358], [6.927, 1.683, 19.787], [0.319, 3.396, 22.36], [2.924, 10.552, 19.83], [3.558, 5.521, 19.024], [6.98, 1.645, 21.877], [5.742, 10.481, 20.205], [6.938, 3.394, 23.835], [1.58, 4.966, 19.578], [2.978, 8.639, 23.457], [8.229, 8.643, 23.462], [4.995, 6.915, 18.353], [5.565, 6.89, 22.359], [8.232, 5.142, 23.463], [1.684, 6.895, 23.827], [2.984, 1.64, 23.459], [0.907, 6.837, 20.142], [1.607, 0.508, 16.202], [5.567, 10.391, 22.358], [-0.8, 8.645, 22.072], [3.096, 3.099, 19.789], [5.793, 3.25, 20.215], [1.081, 4.265, 13.383], [0.578, 8.611, 18.147], [8.232, 1.645, 23.463], [1.78, 8.694, 19.753], [-0.798, 1.649, 22.072], [1.729, 5.14, 21.874], [0.314, 6.894, 22.355], [7.971, 10.576, 17.03], [9.526, 2.37, 14.204], [-0.8, 5.144, 22.07], [1.921, 4.363, 16.283], [1.715, 8.192, 14.207], [6.12, 5.082, 18.236], [8.729, 8.244, 18.882], [0.144, 3.609, 10.335], [7.803, 2.792, 18.088], [3.879, 3.955, 13.692], [3.453, 8.294, 18.674], [-0.306, 10.128, 16.209], [6.463, 4.793, 14.073], [6.902, 1.975, 15.236], [9.807, 3.416, 12.514], [8.04, 1.39, 14.08], [2.254, 6.5, 14.414], [7.077, 6.544, 15.174], [2.145, 9.443, 15.24], [7.039, 1.624, 16.885], [2.31, 5.754, 12.543], [5.885, 7.163, 20.119], [7.81, 4.59, 18.021], [-0.024, 7.975, 13.852], [8.592, 8.074, 16.15]]}, "run_times": ["melt and quench of 2 cells with the learned potential PET-MAD, 64 runs (166 atoms): 2,505 to 5,119 s each on 4 vCPUs (AMD EPYC, Intel Xeon).", "r²SCAN relaxation, 127 runs (166 atoms): 404 to 3,787 s each on 16 vCPUs (AMD EPYC, Intel Xeon).", "HSE06 single point, 4 runs (166 atoms): 652 to 1,815 s each on 16 vCPUs (AMD EPYC, Intel Xeon)."]}